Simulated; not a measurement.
{"formula": "Gd0.75Ho0.25TaO4", "space_group": "P2/c", "property": "random alloy", "of": {"alloy": "Gd1-xHoxTaO4", "x": 0.25}, "method": {"name": "r²SCAN on a special quasirandom cell of 96 atoms, at 0 K and without the entropy of mixing; the gap is HSE06's without spin–orbit coupling, from that cell's highest filled level to its lowest empty one", "program": "Our DFT code, and icet 4.0 for the arrangement"}, "notes": ["The gap is that of one small arrangement, whose outermost levels may lie on a few atoms, so it can differ in a larger cell.", "Real 4f levels can lie within the gap, and absorb light below it.", "In our tests two codes' mixing energies differed by up to 1.3 meV per atom, which here would be 0.04 eV in the interaction parameter.", "Holding 4f in the core leaves false steps in volume: in our tests on insulators it was about 2% too large with Pr or Nd and 1 to 2% too small with Dy to Tm, against about 0.5% too large with La, Y or Lu. So the end members' difference in size, and the mixing energy that comes from it, can be far off where that difference is small.", "All these orders and moments are of the electrons outside the 4f shells of Ho, which are held in the core. Real 4f moments add to or oppose them, and can outweigh them.", "r²SCAN can choose the wrong magnetic order for an end member, or give one to a crystal that really has none.", "The cell holds only 4 Ho atoms, so it is a rough stand-in for a random alloy.", "The distances are means over each shared site's 8 nearest atoms.", "Ho is calculated as trivalent, with its 4f electrons held in the core, so their moment and levels are left out. Its PAW file is pslibrary's, regenerated with an added f projector that was set by agreement with VASP.", "Holding 4f in the core leaves false steps in formation energy from one lanthanide to the next. In our tests against measurement, and relative to La₂O₃, the sesquioxides in plain r²SCAN are bound too weakly by 0.4 eV for each Pr, 0.25 for Nd and 0.1 for Sm, and too strongly by up to 0.1 for Tb to Er and 0.2 for Tm. Gd's and Lu's, with 4f in the valence, are 0.15 and 0.2 too weak on that scale. The steps are smaller in alloys. A frozen 4f shell overstates the lanthanides' contraction. In our r²SCAN tests against measured cells, insulators' volumes were typically 2% too large with Pr or Nd and 1 to 2% too small with Dy to Tm, against 0.5% too large with Y, La or Lu."], "values": {"band_gap_eV": 5.67, "mixing_energy_meV_per_atom": 1.1, "interaction_parameter_eV_per_shared_site": 0.037, "formation_energy_eV_per_atom": -3.531, "net_spin_moment_without_the_4f_moments_of_Ho_μB_per_atom": 0.0, "mean_sizes_of_spin_moments_in_atomic_spheres_without_the_4f_moments_of_Ho_μB": {"Gd": 6.87}, "density_g_per_cm3": 8.96, "volume_Å3_per_atom": 12.49, "volume_above_vegards_law_percent": 0.0, "mean_nearest_neighbour_distances_Å": {"Gd–O": 2.4, "Ho–O": 2.37}}, "structure": {"cell": {"a": 5.147, "b": 5.491, "c": 5.338, "beta": 96.62}, "sites": [[{"Gd": 0.75, "Ho": 0.25}, "2e", 0, 0.2343, 0.25], ["Ta", "2f", 0.5, 0.6927, 0.25], ["O", "4g", 0.2525, 0.0861, 0.6025], ["O", "4g", 0.27, 0.4371, 0.9916]], "relaxed_in": "r²SCAN", "starting_structure": "one between the relaxed GdTaO4 and HoTaO4, both begun in the structure of GdTaO4, which is a calculated one from the Materials Project"}, "ground_state": {"method": "r²SCAN", "program": "our DFT code", "energy_above_hull_meV_per_atom": 1}, "notes_on_the_results": {"notes": ["The cell's spins were started in the antiferromagnetic order that was found for GdTaO4. No other start was tried, so a lower state may exist, and a real alloy's spins may be disordered. The mixing energy is taken from each end member's own lowest state, which for HoTaO4 has no moments.", "The structure is the supercell's average, in GdTaO4's symmetry, and the atoms lie up to 0.04 Å from its sites. A learned potential took the relaxation's first steps, and DFT finished it.", "The formation energy is relative to ferromagnetic hcp Gd, hcp Ho (taken without spin, though weak 5d moments would lower that metal by about 20 meV per atom in r²SCAN with 4f frozen), bcc Ta and O₂ molecules."], "on_the_method": {"known_error": "In our tests on 35 oxides of early transition metals to which it gave over 4 eV, HSE06's gap was always wider than the measured one, mostly an edge of absorption, by 1.0 eV on average."}}, "run_times": {"this_property": ["Our DFT code, r²SCAN single point, 12 runs (spin-polarised): from 5 s (12 atoms, 60 k-points, light settings) to 30 s (24 atoms, 30 k-points, light settings) on 4 vCPUs (AMD EPYC), summing to 2.4 min.", "Our DFT code, r²SCAN single point, 8 runs (spin-polarised): from 4 s (24 atoms, 36 k-points, light settings) to 11 s (12 atoms, 280 k-points) on 16 vCPUs (AMD EPYC), summing to 51 s.", "Our DFT code, r²SCAN relaxation (12 atoms, 60 k-points, spin-polarised, 7 steps): 6 s on 16 vCPUs (AMD EPYC).", "Our DFT code, r²SCAN single point with band energies, 3 runs (12 atoms, 280 k-points, spin-polarised): from 18 s (bands at 29 k-points) to 23 s (bands at 15 k-points) on 16 vCPUs (AMD EPYC), summing to 62 s.", "Our DFT code, r²SCAN single point with band energies (12 atoms, 36 k-points, bands at 14 k-points, spin-polarised): 21 s on 4 vCPUs (Intel Xeon Platinum 8259CL).", "Our DFT code, r²SCAN+SOC single point with band energies (12 atoms, 36 k-points, bands at 14 k-points): 29 s on 16 vCPUs (AMD EPYC).", "The learned potential PET-OMat, first guess at the structure, which DFT may not use (12 atoms): 12 s on 4 vCPUs (AMD EPYC).", "Our DFT code, r²SCAN single point, 2 runs (12 atoms): 14 s (72 k-points, spin-polarised) and 27 s (280 k-points) on 4 vCPUs (Intel Xeon).", "Our DFT code, r²SCAN single point (96 atoms, 48 k-points, spin-polarised): 3.8 min on 16 vCPUs (AMD EPYC).", "Our DFT code, r²SCAN relaxation (12 atoms, 72 k-points, 7 steps): 18 s on 4 vCPUs (Intel Xeon).", "Our DFT code, r²SCAN relaxation (96 atoms, 12 k-points, spin-polarised, 5 steps): 4.3 min on 16 vCPUs (Intel Xeon).", "Our DFT code, r²SCAN single point with band energies, 5 runs: from 5 s (12 atoms, 72 k-points, bands at 148 k-points) to 10 min (96 atoms, 48 k-points, bands at 15 k-points, spin-polarised) on 16 vCPUs, summing to 32 min.", "Our DFT code, r²SCAN single point with band energies, 2 runs (12 atoms, 72 k-points): 15 s (bands at 39 k-points) and 16 s (bands at 44 k-points) on 4 vCPUs (Intel Xeon).", "The learned potential PET-OMat, relaxations of the shaken end members, with the choice of their supercell (96 atoms): 29 s on 4 vCPUs (Intel Xeon).", "icet and the learned potential PET-OMat, search for a special quasirandom structure, and its relaxation to start DFT from (96 atoms): 22 s on 4 vCPUs (Intel Xeon).", "Our DFT code, HSE06 single point with band energies (96 atoms, 8 k-points, bands at 2 k-points, spin-polarised): 4.3 h on 32 vCPUs (Intel Xeon).", "Together these used 148 vCPU-hours.", "Of these, the runs added for a random alloy's supercell (methods run: r²SCAN, a learned potential, HSE06) used 148 vCPU-hours.", "A calculation may also rest on runs that weren't added for it.", "Its runs, timed or not, include those on its pure end members."]}}